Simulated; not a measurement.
{"formula": "Rb3Li2VF9", "space_group": "C2/m", "property": "refractive index and optical absorption", "method": {"name": "r²SCAN+U by independent particles, moved to HSE06's gap, without excitons, local fields, phonons or spin–orbit coupling", "program": "dft", "known_error": "We have no test on magnets, and in our tests on 54 other crystals with direct gaps over 1.2 eV, it missed the refractive index measured below the gap by 3% on average."}, "notes": ["The onsets share the error of HSE06's gap. In our tests on 44 magnetic insulators of 3d metals, HSE06 missed the measured gap, mostly an edge of absorption, by 0.7 eV on average, and was usually too wide.", "Coordinates of k are in the reciprocal axes of the conventional cell.", "The remaining notes are on the crystal's structure and ground state.", "In our tests on five chlorides and bromides, the gap in r²SCAN with a U was up to 1.5 eV too narrow. We have tested no fluoride, whose gap may be several eV too narrow.", "r²SCAN+U can choose the wrong magnetic order, or give one to a crystal that really has none.", "A U can give moments to a compound with one d electron that really has none, as it does the metal SrVO₃, and VO₂, whose ions really pair.", "With a U, an order of the d orbitals can distort a crystal far more than it really does."], "caution": "Some of these results are doubtful; see the notes after them.", "values": {"refractive_index_at_long_wavelengths": 1.49, "electronic_permittivity": 2.22, "refractive_index_at_589_nm": 1.5, "refractive_index_at_589_nm_by_polarisation": {"at 24° from a": 1.49, "along b": 1.5, "at 25° from c": 1.51}, "birefringence_at_long_wavelengths": 0.012, "birefringence_at_589_nm": 0.013, "abbe_number": 58, "onset_of_direct_absorption_at_1_per_μm_eV": 3.42, "onset_above_band_gap_eV": 0.07, "onset_of_direct_absorption_at_10_per_μm_eV": 6.51, "direct_absorption_at_589_nm_per_μm": 0, "efficiency_of_an_ideal_solar_cell_0.5_μm_thick_by_direct_absorption_percent": 0.2}, "structure": {"cell": {"a": 10.197, "b": 5.862, "c": 7.415, "beta": 90.76}, "sites": [["Rb", "2a", 0, 0, 0], ["Rb", "4i", 0.3317, 0, 0.6872], ["Li", "4i", 0.3339, 0, 0.0947], ["V", "2c", 0, 0, 0.5], ["F", "2b", 0, 0.5, 0], ["F", "4e", 0.25, 0.25, 0], ["F", "4i", 0.15, 0, 0.3579], ["F", "8j", 0.0728, 0.2257, 0.6421]], "relaxed_in": "r²SCAN+U (U = 1 eV on V)", "starting_structure": "a calculated one from the Alexandria database"}, "ground_state": {"method": "r²SCAN+U", "program": "dft", "energy_above_hull_meV_per_atom": 21, "magnetic_order": "ferromagnetic", "kind_of_order_is_decided_in_this_method": false}, "notes_on_the_results": {"notes": ["Every transition is moved up by 1.89 eV, which makes the least direct gap 3.35 eV, as in HSE06. That is also its band gap.", "The transition across r²SCAN+U's least direct gap, at the zone-boundary point k = (1, 0, −0.5), is forbidden or nearly so: its Kane energy 2|p|²/m is under 0.01 eV. No transition at that point up to 3.0 eV higher has a mean Kane energy of 1 eV.", "Some polarisation reaches 1 per μm at 3.40 eV, but from 3.47 to 5.04 eV none does, and only at 5.11 eV do they all. The first polarisation lies along a and the last along b, 90° apart. In between, the strongest absorption falls back to 0.00 per μm, at 3.62 eV.", "Up to 10 eV, the mean ε₂, smoothed by 0.1 eV, has 5 peaks, of which the lowest in energy and the most prominent are 0.13 at 5.2 eV, 1.5 at 6.9 eV, 1.5 at 7.6 eV and 0.78 at 9.1 eV.", "The shift exceeds the gap that it corrects, so the strength of the absorption near the edge is uncertain. Where that absorption is strong, the index is uncertain too, even at long wavelengths. In a magnet one shift for all transitions is crude, and those within an ion's own shell, which colour many such crystals, are missing.", "A weaker band lies below the main absorption, and the onset at 1 per μm may be either's.", "The remaining notes are on the crystal's structure and ground state.", "The crystal's relaxation began in space group P-3m1 with 15 atoms in the primitive cell, and didn't keep that symmetry.", "The magnetic order is undecided, since the lowest states are too close to rank with confidence."]}, "run_times": {"this_property": ["HSE06 single point with band energies (15 atoms, 36 k-points, bands at 4 k-points, spin-polarised): 38 s on 16 vCPUs (Intel Xeon).", "r²SCAN+U single point with independent-particle optics (15 atoms, 196 k-points, 107 bands, k·p interpolation between the k-points, spin-polarised): 82 s on 16 vCPUs (Intel Xeon).", "r²SCAN+U single point with independent-particle optics (15 atoms, 196 k-points, 1 k-point for the optics, 25 empty bands, spin-polarised): 45 s on 16 vCPUs (Intel Xeon).", "Together these used 44 vCPU-minutes."]}}